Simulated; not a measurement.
{"formula": "MgV4O8", "space_group": "C2", "property": "surface energy and band edges", "of": {"face": "(0 0 1)", "termination": "V2O2, with O at 0.16 Å beneath it as cut"}, "method": {"name": "r²SCAN+U (U = 1 eV on V) on a slab, with HSE06 for the band edges that are marked so", "program": "dft", "known_error": "Magnets with a gap are untested, and on ten faces of other crystals ionisation energies were on average 0.8 eV too low in r²SCAN and 0.4 eV off in HSE06, and up to 1.7 and 1.1 too low. No slab in those tests had a U."}, "notes": ["The slab was started in the crystal's magnetic order, and no other was tried at the face.", "The band edges are the crystal's own, and leave out the face's states in the gap.", "The moments are sizes, for each element's outermost atoms, however deep those lie. Each is within a sphere whose radius is about 0.4 of its atom's shortest bond, so a change in that bond at the face changes the value by that alone.", "The cut breaks 11.8 V–O (2.03 Å) bonds per nm², for the two new faces together.", "The slab is bare and stoichiometric. A learned potential (PET-OMat) chose its cut and starting positions, from which r²SCAN+U relaxed it, with its middle held. A reconstruction may have been missed.", "The remaining notes are on the crystal's structure and ground state.", "The crystal's structure is within 0.1 Å of space group Imm2.", "In our tests on oxides, the gap in r²SCAN with a U missed measured ones by 0.5 eV on average, and was about as often too wide as too narrow.", "r²SCAN+U can choose the wrong magnetic order, or give one to a crystal that really has none.", "With a U, an order of the d orbitals can distort a crystal far more than it really does."], "caution": "Some of these results are doubtful; see the notes after them.", "structure": {"cell": {"a": 8.502, "b": 7.995, "c": 5.974, "beta": 134.23}, "sites": [["Mg", "2a", 0, 0, 0], ["V", "4c", 0.0001, 0.6096, 0.7513], ["V", "4c", 0.2424, 0.8826, 0.7447], ["O", "4c", 0.0023, 0.8635, 0.7278], ["O", "4c", 0.0034, 0.3893, 0.2258], ["O", "4c", 0.2076, 0.6189, 0.2069], ["O", "4c", 0.222, 0.631, 0.7202]], "relaxed_in": "r²SCAN+U (U = 1 eV on V)", "starting_structure": "a calculated one from the Materials Project", "slab": {"atoms": 78, "thickness_A": 25.7, "surface_cell": {"a": 5.84, "b": 5.84, "gamma": 86.5}}}, "values": {"surface_energy_J_per_m2": 0.79, "ionisation_energy_eV": 4.72, "electron_affinity_eV": 3.98, "ionisation_energy_hse06_eV": 5.21, "electron_affinity_hse06_eV": 3.24, "gap_at_face_eV": 0.51, "empty_surface_states_below_conduction_bottom_eV": 0.23, "tensile_surface_stress_averaged_over_directions_N_per_m": 0.4, "outer_atoms_move_out_from_slab_middle_A": {"V": -0.18, "O": -0.05}, "moment_within_spheres_of_topmost_atoms_μB": {"V": 0.88}, "their_moment_within_spheres_in_the_crystal_μB": {"V": {"least": 0.86, "greatest": 1.39}}}, "ground_state": {"method": "r²SCAN+U", "program": "dft", "energy_above_hull_meV_per_atom": 83, "magnetic_order": "antiferromagnetic"}, "notes_on_the_results": {"notes": ["In HSE06 the crystal and the slab may have their open shells in different states, so its band edges are less sure.", "In the slab's middle, the orbitals that have a U started from the crystal's own filling. Near its faces they went on from a thinner slab's, which had started from that too. The free atoms were slightly shaken. Some or all of the outer V ions ended in another filling than the crystal's. The outer ions' other fillings weren't searched, and one may lie lower.", "The remaining notes are on the crystal's structure and ground state.", "The crystal's relaxation began in space group Imm2 with 13 atoms in the primitive cell, and didn't keep that symmetry.", "Another structure of this formula, one from the Materials Project in space group C2/m, lies 16 meV per atom below the crystal."]}, "run_times": {"this_property": ["The learned potential PET-OMat, first guess at the structure, which DFT may not use (26 atoms): 16 s on 4 vCPUs (AMD EPYC).", "The learned potential PET-OMat, screening and relaxations of candidate slabs, 5 runs: from 92 s (at most 96 atoms, 1 face) to 8.4 min (at most 200 atoms, 7 faces) on 16 vCPUs, summing to 18 min.", "r²SCAN+U relaxation in a fixed cell, 7 runs (spin-polarised): from 2.1 min (26 atoms, 120 k-points, 7 steps) to 15 min (78 atoms, 12 k-points, cell with vacuum, 11 steps) on 16 vCPUs (AMD EPYC), summing to 43 min.", "r²SCAN+U single point, 10 runs (spin-polarised): from 19 s (26 atoms, 100 k-points) to 23 min (130 atoms, 15 k-points, cell with vacuum) on 16 vCPUs (AMD EPYC), summing to 47 min.", "r²SCAN+U single point with band energies, 2 runs (spin-polarised): 19 s (26 atoms, 75 k-points, bands at 1 k-point) and 4.6 min (78 atoms, 25 k-points, bands at 38 k-points, cell with vacuum) on 16 vCPUs (AMD EPYC).", "r²SCAN+U single point with band energies (26 atoms, 30 k-points, bands at 1 k-point, spin-polarised): 24 s on 4 vCPUs (AMD EPYC).", "HSE06 single point with band energies (26 atoms, 30 k-points, bands at 3 k-points, spin-polarised): 88 s on 16 vCPUs (AMD EPYC).", "HSE06 single point (52 atoms, 9 k-points, spin-polarised, cell with vacuum): 2.8 h on 16 vCPUs (AMD EPYC).", "Together these used 76 vCPU-hours.", "These runs were for 3 cuts of its faces together."]}}